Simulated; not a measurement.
{"formula": "MnAg5Au6", "space_group": "Immm", "property": "Bader charges", "method": {"name": "r²SCAN, with Bader's analysis of the density", "program": "our DFT code", "known_error": "In our tests on over 100 crystals, our DFT code's and VASP's mean charges of an element differed by 0.01 e in the median, and by about 0.3 e at most, in perchlorates, where our DFT code's match a calculation with all the electrons."}, "notes": ["Sites are numbered by element in the order of the structure's list, and are given only where an element's atoms differ by 0.05 e or more.", "A Bader charge is not an oxidation state: in a salt it's usually smaller, and in an alloy it also counts how the atoms share the space.", "Our own script averages the atoms' charges, and gives any maximum of the density on a bond between two like atoms of a non-metal or metalloid to those atoms.", "Electrons between the atoms, as in an electride, count as an atom's unless the density has a maximum there.", "The values leave out spin–orbit coupling.", "The remaining notes are on the crystal's structure and ground state.", "A non-collinear magnetic order, of which none was calculated, may be lower.", "r²SCAN can give a metal moments that are too large, or that the real one lacks, and can choose the wrong order."], "structure": {"cell": {"a": 4.123, "b": 8.151, "c": 12.309}, "sites": [["Mn", "2a", 0, 0, 0], ["Ag", "2d", 0.5, 0, 0.5], ["Ag", "4i", 0, 0, 0.3369], ["Ag", "4j", 0.5, 0, 0.1708], ["Au", "4h", 0, 0.2615, 0.5], ["Au", "8l", 0, 0.2446, 0.1646]], "relaxed_in": "r²SCAN", "starting_structure": "a calculated one from the Alexandria database"}, "values": {"mean_charges_e": {"Mn": 1.04, "Ag": 0.18, "Au": -0.32}, "charges_of_unlike_sites_e": {"Ag1": 0.2, "Ag2": 0.21, "Ag3": 0.15, "Au1": -0.37, "Au2": -0.3}, "mean_basin_volumes_Å3": {"Mn": 11.4, "Ag": 15.9, "Au": 19.3}}, "ground_state": {"method": "r²SCAN", "program": "our DFT code", "energy_above_hull_meV_per_atom": 16, "magnetic_order": "antiferromagnetic"}, "run_times": {"this_property": ["Our DFT code, r²SCAN single point with Bader charges (24 atoms, 288 k-points, spin-polarised): 2.3 min on 16 vCPUs (AMD EPYC)."]}}